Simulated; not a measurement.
{"formula": "Sr3O(CO4)", "space_group": "I4/mcm", "property": "point defect", "of": {"defect": "Co on Sr's site", "site": ["Sr", "4a", 0, 0, 0.25]}, "method": {"name": "r²SCAN supercell at one k-point, searched from several starting structures in PBEsol, corrected for its size, and set against HSE06's band edges", "program": "VASP 6.6.1, with our DFT code for the band edges and the permittivity, and pydefect 0.10.1 for the correction", "known_error": "Twenty-nine levels of Ti to Cu, nearly all in tetrahedral semiconductors, were 0.2 eV from measured ones on average, but both in gaps of over 3.5 eV were 0.8 too high; formation energies were 0.5 eV off for Schottky and Frenkel pairs, nearly all in halides, and a like calculation of neutral oxygen vacancies was 0.8 eV off."}, "notes": ["Only the nearest neighbours are listed, so longer bonds may be left out.", "The remaining notes are on the crystal's structure and ground state.", "The gap in r²SCAN is typically 20 to 30% too narrow, by our tests."], "caution": "Some of these results are doubtful; see the notes after them.", "structure": {"cell": {"a": 6.816, "c": 10.023}, "sites": [["Sr", "4a", 0, 0, 0.25], ["Sr", "8h", 0.1814, 0.6814, 0], ["C", "4b", 0, 0.5, 0.25], ["O", "4c", 0, 0, 0], ["O", "16l", 0.1182, 0.6182, 0.3328]], "relaxed_in": "r²SCAN", "starting_structure": "a guess, made by putting other elements into a known structure and scaling its cell"}, "values": {"stable_charges": null, "transition_levels": null, "formation_energy_with_fermi_level_at_valence_band_top_eV": null, "formation_energy_with_fermi_level_in_mid_gap_eV": null}, "ground_state": {"method": "r²SCAN", "program": "our DFT code", "energy_above_hull_meV_per_atom": 71, "magnetic_order": "none"}, "notes_on_the_results": {"notes": ["Charges from +3 to −3 were calculated, in a supercell of 72 atoms whose images lie 9.6 Å apart. There, at one mean-value k-point, away from Γ, VASP relaxed 45 defect structures with PBEsol, and then, with r²SCAN, the best at each charge that the defect held. A relaxation stops, often at its first step in the second functional, once it is predicted to gain under 4 meV more in the first or 8 meV in the second, and that gain is counted. One that runs out of steps may have up to 50 meV left. The size correction (after Kumagai and Oba) uses a static permittivity of 13.6 to 17.1 by axis. Of two sites it is on the one that is lowest at a charge of +1, by 0.50 eV in PBEsol. Its other charges were started only there, and on another site its levels may differ.", "The band edges are HSE06's, by our DFT code, 6.6 eV apart. Aligned by the mean electrostatic potential, HSE06's valence-band top lies 0.80 eV below r²SCAN's, and its conduction-band bottom 0.37 eV above r²SCAN's, whose gap is 5.41 eV with the supercell's settings. Unless it is said below, a deep level stays put while those edges move, so its depth changes by that edge's shift.", "The defect's levels aren't settled, since at a charge of −1 and −2 a run didn't finish or didn't settle, and at a charge of +3 and −3 the whole cell rearranged. Started from the same rearrangement, the perfect supercell gains nothing that matters in PBEsol, so the rearrangement is the defect's own, and reaches too far for this cell.", "The study goes on without counting those runs of the defect, so none of the numbers below is settled. As the Fermi level rises through the gap, the defect's charge goes from +2 to +1, then 0, then −1, then −3. (+2/+1) lies 0.97 eV above the valence-band top and 5.62 eV below the conduction-band bottom. (+1/0) lies 1.73 eV above the valence-band top and 4.85 eV below the conduction-band bottom. (0/−1) lies 3.37 eV above the valence-band top and 3.21 eV below the conduction-band bottom. (−1/−3) lies 5.23 eV above the valence-band top and 1.35 eV below the conduction-band bottom. It takes more than one electron at once (negative U), and there the charge −2 lies 0.21 eV higher.", "At a charge of +1, with four unpaired electrons and 77% of the atoms' spin on one Co, it has 6 O at 1.81 to 2.99 Å, where Sr had 10 O at 2.51 to 2.85 Å (of which 4 O are now 3.41 to 3.73 Å away), and lies 0.7 Å off the site, and one O atom has moved 1.0 Å towards the defect's site. At a charge of 0, with three unpaired electrons and 91% of the atoms' spin on one Co, it has 6 O at 1.96 to 3.03 Å, where Sr had 10 O at 2.51 to 2.85 Å (of which 4 O are now 3.37 to 3.78 Å away), and lies 0.7 Å off the site, and one O atom has moved 0.8 Å towards the defect's site. At a charge of +2, with five unpaired electrons and 65% of the atoms' spin on one Co, it has 5 O at 1.76 to 2.90 Å, where Sr had 10 O at 2.51 to 2.85 Å (of which 5 O are now 3.29 to 3.85 Å away), and lies 0.8 Å off the site, and 2 O atoms have moved 0.9 to 1.1 Å off their sites. At a charge of −1, with two unpaired electrons and 97% of the atoms' spin on one Co, it has 4 O at 1.91 to 3.03 Å, where Sr had 10 O at 2.51 to 2.85 Å (of which 6 O are now 3.06 to 3.19 Å away). At a charge of −3, with two unpaired electrons and 95% of the atoms' spin on one Co, it has 3 O at 2.35 to 3.03 Å, where Sr had 10 O at 2.51 to 2.85 Å (of which 7 O are now 2.94 to 3.34 Å away).", "Formation energy, not settled: 1.39 eV with the Fermi level in mid-gap (−1.31 eV at the valence-band top and −4.51 eV at the conduction-band bottom), under the conditions of growth that favour the defect most, with chemical potentials, counted from the elements at 0 K, of 0.00 eV for Co and −3.50 eV for Sr, in equilibrium with elemental Co, solid SrO from the Materials Project and solid Sr₁₂Co₁₀O₂₇ from the Materials Project. Where the energy is below zero, the defect would form until it had moved the Fermi level. These energies put the crystal 71 meV per atom above its competing phases of other formulas, so it is taken as level with them, which narrows the chemical potentials' range or fixes them.", "At a charge of −1 the defect can capture a hole from the valence-band top, which frees 3.37 eV. Its luminescence isn't settled, since its levels aren't, so these numbers are only for information. The atoms then move, by 13.5 amu^½ Å in mass-weighted distance, and give 1.51 eV to phonons, so the emission peaks at 1.87 eV. Of that relaxation, 0.48 eV is the correction for the cell's size, mostly for the ions' polarisation beyond it. The motion and its forces are only those within the cell. By the forces that set off that motion, the phonons' mean energy is 42 meV, and so the Huang–Rhys factor is 36. That makes the band 0.59 eV wide at half its height in the cold, and 0.72 eV at 300 K. The two states' parabolas cross 0.58 eV up, which is the classical barrier to capture without light. Any error in HSE06's gap passes into these energies.", "At a charge of +3, +2, −1, −2 and −3 at least one starting structure didn't settle, or rearranged the whole cell, and is left out. Where Co has a partly filled d or f shell, its levels are less sure, since r²SCAN misplaces such a shell.", "These further numbers aren't settled. Another state at a charge of +3 isn't counted, since the whole cell rearranged. If it is counted, then by r²SCAN's own states, at +3, +2, +1, 0, −1, −2 and −3, the uncounted state at a charge of +3 misses being stable by 0.06 eV."]}, "run_times": {"this_property": ["Our DFT code, r²SCAN single point (18 atoms, 75 k-points): 6 s on 4 vCPUs (Intel Xeon).", "Our DFT code, HSE06 single point with band energies (18 atoms, 3×3×3 k-mesh, bands at 2 k-points): 27 s on 16 vCPUs (AMD EPYC).", "Our DFT code, r²SCAN single point with band energies (18 atoms, 75 k-points, bands at 4 k-points): 13 s on 4 vCPUs (Intel Xeon).", "Our DFT code, r²SCAN DFPT Γ-point phonons, permittivity and Born charges with their ground state (18 atoms, 75 k-points, further k-points of its own for the field's response): 41 s on 16 vCPUs (Intel Xeon).", "pydefect, finite-size charge corrections, 47 runs: 1 to 3 s each on 4 vCPUs, summing to 1.8 min.", "Its runs, timed or not, include those on the perfect crystal, and any on an element, but not those behind its hull of competing phases."]}}